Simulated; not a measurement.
{"formula": "LiMg2RuH7", "space_group": "P6_3/mmc", "property": "point defect", "of": {"defect": "interstitial H"}, "method": {"name": "r²SCAN supercell at one k-point, searched from several starting structures in PBEsol, corrected for its size, and set against HSE06's band edges", "program": "VASP 6.6.1, with our DFT code for the band edges and the permittivity, and pydefect 0.10.1 for the correction", "known_error": "Hydrogen's levels were 0.07 eV from measured ones on average in eight semiconductors, though in wide gaps it came out deep where a shallow state is also seen; formation energies were 0.5 eV off for Schottky and Frenkel pairs, nearly all in halides, and a like calculation of neutral oxygen vacancies was 0.8 eV off."}, "notes": ["Charges from +1 to −1 were calculated, in a supercell of 88 atoms whose images lie 9.4 Å apart. There, at one mean-value k-point, away from Γ, VASP relaxed 13 defect structures with PBEsol, and then, with r²SCAN, the best at each charge that the defect held. A relaxation stops, often at its first step in the second functional, once it is predicted to gain under 4 meV more in the first or 8 meV in the second, and that gain is counted. One that runs out of steps may have up to 50 meV left. The size correction (after Kumagai and Oba) uses a static permittivity of 6 to 22 by axis.", "Only its likeliest places were calculated, so a lower one may have been missed. Only the nearest neighbours are listed, so longer bonds may be left out. In such a compound of Ru, HSE06's gap may be too wide as well as too narrow, and the levels' depths err with it. The edges' error also passes into the formation energies of charged states, and of those with a shallow or localised carrier.", "The remaining notes are on the crystal's structure and ground state.", "The gap in r²SCAN is typically 20 to 30% too narrow, by our tests."], "structure": {"cell": {"a": 4.676, "c": 10.605}, "sites": [["Li", "2b", 0, 0, 0.25], ["Mg", "4f", "1/3", "2/3", 0.0755], ["Ru", "2a", 0, 0, 0], ["H", "2c", "1/3", "2/3", 0.25], ["H", "12k", 0.1658, 0.3316, 0.5951]], "relaxed_in": "r²SCAN", "starting_structure": "a measured one, of the deuterated compound, from the Crystallography Open Database"}, "values": {"host_band_gap_eV": 4.54, "stable_charges": [1, -1], "transition_levels": [{"charges": "+1/-1", "above_valence_band_eV": 3.05, "below_conduction_band_eV": 1.5}], "formation_energy_with_fermi_level_at_valence_band_top_eV": {"+1": -1.55, "-1": 4.54}, "formation_energy_with_fermi_level_in_mid_gap_eV": 0.72, "growth_for_these_energies": {"chemical_potentials_from_elements_at_0_K_eV": {"H": -0.44}, "in_equilibrium_with": ["solid LiH from the Materials Project", "solid Mg₂RuH₄ from the Materials Project"]}}, "ground_state": {"method": "r²SCAN", "program": "our DFT code", "energy_above_hull_meV_per_atom": 0, "magnetic_order": "none"}, "notes_on_the_results": {"notes": ["Aligned by the mean electrostatic potential, HSE06's valence-band top lies 0.70 eV below r²SCAN's, and its conduction-band bottom 0.34 eV above r²SCAN's, whose gap is 3.51 eV with the supercell's settings. Unless it is said below, a deep level stays put while those edges move, so its depth changes by that edge's shift.", "The level (+1/−1) takes more than one electron at once (negative U), and there the charge 0 lies 1.16 eV higher.", "At a charge of −1, it has 3 Li at 1.94 to 1.98 Å and 6 H at 2.15 to 2.28 Å, and 3 Li atoms have moved 0.7 to 0.9 Å towards it. At a charge of +1, it has 1 H at 0.78 Å.", "By these energies the crystal can't form from H₂ at 1000 K and 1 bar (−0.71 eV for H), so the growth that needs the least of that gas is taken, whether or not it is the best. From H₂ gas at 1000 K and 1 bar, whatever else that would form, H⁺ costs −1.29 eV with the Fermi level at the valence-band top.", "With the Fermi level at the valence-band top, the formation energy is 2.66 eV at a charge of 0. By these runs that charge is never stable.", "With the Fermi level less than 1.55 eV above the valence-band top its energy is below zero, so it would form until it had pushed the Fermi level back."]}, "run_times": {"this_property": ["Our DFT code, r²SCAN single point (22 atoms, 75 k-points): 7 s on 4 vCPUs (Intel Xeon).", "Our DFT code, HSE06 single point with band energies (22 atoms, 32 k-points, bands at 1 k-point): 15 s on 16 vCPUs (Intel Xeon).", "Our DFT code, r²SCAN single point with band energies (22 atoms, 108 k-points, bands at 4 k-points): 9 s on 4 vCPUs (Intel Xeon).", "Our DFT code, r²SCAN DFPT Γ-point phonons, permittivity and Born charges with their ground state (22 atoms, 75 k-points, further k-points of its own for the field's response): 27 s on 16 vCPUs (AMD EPYC).", "pydefect, finite-size charge corrections, 13 runs: 3 to 4 s each on 4 vCPUs (AMD EPYC), summing to 42 s.", "Its runs, timed or not, include those on the perfect crystal, and any on an element, but not those behind its hull of competing phases."]}}